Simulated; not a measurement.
{"formula": "CaLaV2O6", "space_group": "Pm", "property": "effective masses", "method": {"name": "r²SCAN+U without spin–orbit coupling or phonons, as the bare bands' conductivity masses, averaged over each edge's carriers at 300 K", "program": "The DFT code and BoltzTraP2 26.3.1"}, "notes": ["A carrier's mass is the harmonic mean over directions.", "The distance to the next band is the least at one k-point, among the states within 0.1 eV of the edge.", "The moments are held in their order, which a real crystal may have lost at 300 K. Another order, even of nearly the same energy, can halve or double a heavy mass.", "Values are capped at 50 mₑ. A heavier mass is only rough, and the interpolation's noise can make it far too light.", "These masses can depend strongly on the U, and with the same U two codes differed by a quarter in one of our tests. Real carriers in such a crystal may hop as small polarons, which are left out.", "Coordinates of k are in the reciprocal axes of the conventional cell.", "The remaining notes are on the crystal's structure and ground state.", "In our tests on oxides, the gap in r²SCAN with a U missed measured ones by 0.5 eV on average, and was about as often too wide as too narrow.", "r²SCAN+U can choose the wrong magnetic order, or give one to a crystal that really has none.", "With a U, an order of the d orbitals can distort a crystal far more than it really does."], "caution": "Some of these results are doubtful; see the notes after them.", "structure": {"cell": {"a": 5.438, "b": 7.734, "c": 5.446, "beta": 90.43}, "sites": [["Ca", "1a", 0, 0, 0], ["Ca", "1b", 0.498, 0.5, 0.5732], ["La", "1a", 0.4873, 0, 0.5085], ["La", "1b", 0.9886, 0.5, 0.0593], ["V", "2c", 0.4921, 0.2495, 0.035], ["V", "2c", 0.9913, 0.2503, 0.5349], ["O", "1a", 0.5691, 0, 0.0466], ["O", "1a", 0.9292, 0, 0.5543], ["O", "1b", 0.0637, 0.5, 0.5223], ["O", "1b", 0.4251, 0.5, 0.0178], ["O", "2c", 0.2042, 0.2101, 0.2514], ["O", "2c", 0.2816, 0.2179, 0.7659], ["O", "2c", 0.6928, 0.2865, 0.3103], ["O", "2c", 0.7715, 0.2851, 0.8138]], "relaxed_in": "r²SCAN+U (U = 1 eV on V)", "starting_structure": "a guess, made by putting other elements into another crystal's structure, and relaxing or resizing it with learned potentials"}, "values": {"electron_mass_mₑ": 1.6, "electron_masses_by_direction_mₑ": {"at 13° from [101]": 0.8, "at 13° from [10−1]": 1.7, "along b": "over 50"}, "electron_density_of_states_mass_mₑ": 2.8, "effective_density_of_conduction_states_at_300_K_per_cm3": 1.2e+20, "conduction_bottom_at": "zone-boundary point k = (0.5, 0.5, 0)", "distance_to_the_next_conduction_band_of_its_spin_eV": 0.1, "hole_mass_mₑ": 3.1, "hole_masses_by_direction_mₑ": {"at 7° from [10−1]": 1.8, "at 7° from [101]": 2.4, "along b": "over 50"}, "hole_density_of_states_mass_mₑ": 4.7, "effective_density_of_valence_states_at_300_K_per_cm3": 2.5e+20, "valence_top_at": "zone-boundary point k = (0.5, 0.5, −0.5)", "distance_to_the_next_valence_band_of_its_spin_eV": 0.29}, "ground_state": {"method": "r²SCAN+U", "program": "dft", "energy_above_hull_meV_per_atom": 0, "magnetic_order": "antiferromagnetic"}, "notes_on_the_results": {"notes": ["Electrons, whose edge lies at the zone-boundary point k = (0.5, 0.5, 0): 0.80 mₑ at 13° from [101], 1.70 at 13° from [10−1] and 140 along b, with a harmonic mean of 1.63. Their density-of-states mass, with all bands and valleys, is 2.83 mₑ. At the edge's own wavevector, the next band of its spin lies 0.26 eV higher. Among the states within 0.1 eV of the edge, that vertical distance falls to about 0.10 eV.", "Holes, whose edge lies at the zone-boundary point k = (0.5, 0.5, −0.5): 1.84 mₑ at 7° from [10−1], 2.35 at 7° from [101] and 340 along b, with a harmonic mean of 3.09. Their density-of-states mass, with all bands and valleys, is 4.65 mₑ. At the edge's own wavevector, the next band of its spin lies 0.47 eV lower. Among the states within 0.1 eV of the edge, that vertical distance falls to about 0.29 eV.", "HSE06 puts the conduction bottom at zone-boundary point k = (0.5, 0, 0), so the electrons' masses may differ from these.", "The gap of these bands, 0.44 eV, is well under HSE06's, 1.58, but HSE06 can overstate the gaps of such compounds, so either may be the nearer.", "The real crystal may be a metal, without these band edges.", "The remaining notes are on the crystal's structure and ground state.", "The crystal's structure is within 0.1 Å of space group Pmn2_1.", "The crystal's relaxation began in space group Pmn2_1 with 20 atoms in the primitive cell, and didn't keep that symmetry."], "on_the_method": {"known_error": "We have no test on magnets or on bands as narrow as its holes', whose masses depend strongly on the functional and the U, and whose real carriers often hop as small polarons."}}, "run_times": {"this_property": ["r²SCAN+U single point with band energies, 5 runs (20 atoms, 180 k-points, spin-polarised): from 74 s (bands at 110 k-points) to 2.0 min (bands at 320 k-points) on 16 vCPUs (AMD EPYC), summing to 8.7 min.", "BoltzTraP2, band interpolation and Boltzmann transport (20 atoms, 8 bands, 636 irreducible k-points): 11 s on 4 vCPUs (AMD EPYC).", "Together these used 2.3 vCPU-hours."]}}